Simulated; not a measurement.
{"material": "HfO2 with Gd on 12.5% of the cation sites and compensating vacancies on 3.12% of the O sites, stress-free", "wanted": "its permittivity, stiffness and piezoelectric constants", "series": ["Fluorite oxides with 4 Gd on cation sites and 2 anion vacancies, in a cell of 32 formula units, stress-free: the host changes", "HfO2 with 4 X on cation sites and 2 anion vacancies, in a cell of 32 formula units, stress-free: the element X changes", "HfO2 with 2n Gd on cation sites and n anion vacancies, in a cell of 32 formula units, stress-free: the number n changes"], "method": "Plane-wave PAW DFT in our DFT code, at 0 K, in a neutral periodic cell of 32 formula units, Hf28Gd4O62, with a smooth cutoff centred at 570 eV (510 in HSE06). Structures were searched with the learned potential PET-MAD, and relaxed on the forces of r²SCAN+rVV10. The cations are in one fixed quasi-random arrangement. Vacancies and guest anions are on the lowest sites that a search of each stress-free phase found. The search for the tetragonal phase leans against forms in which Hf and Zr lose their eighth bond, so such a form can lie lower. The cell's edges are relaxed and its angles held, but for the monoclinic one. The 4f shell of Gd is held in the core. Values in r²SCAN, PBEsol, LDA and HSE06 are each relaxed again in that functional, on its own lattice. Gaps are between the last filled and the first empty level on four k-points that include Γ, after a search for lower electronic states. Optical permittivities and Born charges are by perturbation theory, on k-points that our DFT code refines. The ions' harmonic response, the stiffness and the Berry phases are by finite differences on the k-point (¼, ¼, ¼), and in HSE06 on those four points.", "definitions": "Permittivities are relative and at fixed strain, stiffnesses are at fixed field, and piezoelectric constants are the proper ones. All are those of one domain, with no part from moving walls, hopping defects or a change of phase. Axes 1, 2 and 3 are x, y and z, which lie along or near each cell's a, b and c. In the polar phase a is the long axis, and c points along the polarisation as counted from the fluorite structure. The tetragonal phase has a cell like the fluorite's, and its fourfold axis is that of its largest shift, which is usually a. d33f is along c, with the plane across it clamped. A mean is a third of the trace. The effective polar frequency is that at which one vibration with all the Born charges' strength would give the ions' part of the permittivity. The shifts are means along axis 3, for a field or a strain along it, and linearity is tested only there. Coordinations are Hoppe's effective ones.", "known_errors": ["Mean errors of r²SCAN+rVV10 against measurements at room temperature, with marks that were set beforehand: monoclinic and polar fluorites' static permittivity, 17% on 4 values (mark 25%); bulk yttria-stabilised zirconia's static permittivity, 21% on 4 values (mark 20%) and 44% on 1 change with doping, which misses; doped tetragonal and cubic films' static permittivity, 41% on 6 values (mark 25%), which misses; yttria-stabilised zirconia's optical permittivity, 9% on 1 value (mark 10%).", "For HfO2 and its alloys alone, the sizes were off by these amounts: static permittivity −31 to +145% (8 values).", "For ZrO2 and its alloys alone, the sizes were off by these amounts: static permittivity −11 to +27% (6 values); optical permittivity +9% (1 value).", "Laboratories differ by up to about half on these permittivities. Stiffnesses, piezoelectric constants, strained films and uncompensated vacancies weren't checked against measurements.", "Against denser k-meshes, in one or two doped cells, the semilocal permittivities, stiffnesses and e33 moved by 0.2% at most, and the shears' e by under 2%, but the one k-point splits tetragonal HfO2's two equal principal values by up to 6%.", "In 16 polar cells VASP, along our DFT code's patterns of shifts, differed on average by 2.9% in the ions' part of ε33, 3.7% in e33 and 0.6% in C33.", "In 3 doped hafnias, the standard deviation between two or three quasi-random arrangements was 0 to 2% in the monoclinic phase's mean static permittivity, 1 to 5% in the polar one's, 18 to 39% in the tetragonal one's and 7 to 43% in e33.", "In 5 doped zirconias, the standard deviation between two or three quasi-random arrangements was 0 to 1% in the monoclinic phase's mean static permittivity, 1 to 10% in the polar one's, 2 to 7% in the tetragonal one's and 3 to 32% in e33."], "doubts": ["Some of these results are doubtful; see the notes after them."], "phases": {"polar orthorhombic (Pca2₁)": {"mean_static_permittivity": {"r²SCAN+rVV10": 22.1, "r²SCAN": 22.4, "PBEsol": 23.7, "LDA": 22.7, "HSE06": 21.9}, "static_permittivity_11_22_33": {"r²SCAN+rVV10": [19.4, 22.3, 24.6], "r²SCAN": [19.6, 23.1, 24.5], "PBEsol": [20.6, 24.1, 26.3], "LDA": [19.9, 23.2, 24.9], "HSE06": [19.0, 22.3, 24.4]}, "mean_optical_permittivity": {"r²SCAN+rVV10": 4.62, "r²SCAN": 4.59, "PBEsol": 5.01, "LDA": 5.03, "HSE06": 4.31}, "e33_C_per_m2": {"r²SCAN+rVV10": -0.82, "r²SCAN": -0.78, "PBEsol": -0.71, "LDA": -0.88, "HSE06": -0.73}, "e31_C_per_m2": {"r²SCAN+rVV10": -0.23, "r²SCAN": -0.72, "PBEsol": -0.08, "LDA": 0.11, "HSE06": -0.68}, "e32_C_per_m2": {"r²SCAN+rVV10": -1.1, "r²SCAN": -1.1, "PBEsol": -1.02, "LDA": -1.0, "HSE06": -1.03}, "e15_C_per_m2": {"r²SCAN+rVV10": 0.23, "r²SCAN": 0.06, "PBEsol": 0.25, "LDA": 0.32, "HSE06": 0.06}, "e24_C_per_m2": {"r²SCAN+rVV10": 0.65, "r²SCAN": 0.62, "PBEsol": 0.69, "LDA": 0.78, "HSE06": 0.57}, "d33_pm_per_V": {"r²SCAN+rVV10": -1.4, "r²SCAN": -1.0, "PBEsol": -1.2, "LDA": -1.9, "HSE06": -0.9}, "d31_pm_per_V": {"r²SCAN+rVV10": 2.1, "r²SCAN": -0.4, "PBEsol": 2.8, "LDA": 2.8, "HSE06": -0.5}, "d32_pm_per_V": {"r²SCAN+rVV10": -3.2, "r²SCAN": -2.4, "PBEsol": -3.4, "LDA": -3.0, "HSE06": -2.2}, "d15_pm_per_V": {"r²SCAN+rVV10": 4.5, "r²SCAN": 1.3, "PBEsol": 5.5, "LDA": 5.4, "HSE06": 1.2}, "d24_pm_per_V": {"r²SCAN+rVV10": 8.2, "r²SCAN": 8.0, "PBEsol": 9.4, "LDA": 10.4, "HSE06": 7.1}, "d33f_pm_per_V": {"r²SCAN+rVV10": -1.89, "r²SCAN": -1.91, "PBEsol": -1.59, "LDA": -2.09, "HSE06": -1.72}, "C11_C22_C33_GPa": {"r²SCAN+rVV10": [338, 380, 383], "r²SCAN": [329, 376, 381], "PBEsol": [321, 365, 368], "LDA": [355, 389, 390], "HSE06": [318, 382, 385]}, "C23_C13_C12_GPa": {"r²SCAN+rVV10": [133, 116, 149], "r²SCAN": [130, 109, 139], "PBEsol": [129, 112, 142], "LDA": [141, 131, 159], "HSE06": [129, 101, 133]}, "C44_C55_C66_GPa": {"r²SCAN+rVV10": [80, 59, 106], "r²SCAN": [79, 60, 103], "PBEsol": [74, 54, 99], "LDA": [76, 65, 105], "HSE06": [80, 58, 102]}, "Hill_bulk_and_shear_moduli_GPa": {"r²SCAN+rVV10": [209, 92], "r²SCAN": [203, 92], "PBEsol": [200, 85], "LDA": [220, 93], "HSE06": [199, 92]}, "gap_eV": {"r²SCAN+rVV10": 4.23, "r²SCAN": 4.29, "PBEsol": 3.81, "LDA": 3.8, "HSE06": 5.4}, "lattice_constants_A": {"r²SCAN+rVV10": [5.256, 5.065, 5.118], "r²SCAN": [5.274, 5.077, 5.133], "PBEsol": [5.25, 5.063, 5.114], "LDA": [5.198, 5.024, 5.071], "HSE06": [5.272, 5.082, 5.135]}, "what_explains_them_in_r²SCAN+rVV10": {"volume_per_cation_site_A3": 34.06, "density_g_per_cm3": 10.083, "by_element": {"Gd": {"coordination": 6.8, "bond_A": 2.317, "bader_charge_e": 2.2, "mean_born_charge_e": 4.0, "shift_against_O_pm_per_MV_per_cm": 1.02, "shift_against_O_pm_per_percent_of_strain": -1.32}, "Hf": {"coordination": 6.5, "bond_A": 2.125, "bader_charge_e": 2.72, "mean_born_charge_e": 5.14, "shift_against_O_pm_per_MV_per_cm": 0.88, "shift_against_O_pm_per_percent_of_strain": -0.63}, "O": {"coordination": 3.3, "bond_A": 2.138, "bader_charge_e": -1.37, "mean_born_charge_e": -2.58}}, "largest_shear_stress_that_the_held_shape_leaves_GPa": 0.8, "anions'_mean_polar_shift_A": 0.244, "vacancies'_and_guest_anions'_sites": [{"what": "anion vacancy", "bonded_sites": ["Gd", "Hf", "Hf"], "nearest_dopant_A": 2.0, "nearest_vacancy_A": 5.8}, {"what": "anion vacancy", "bonded_sites": ["Hf", "Hf", "Hf"], "nearest_dopant_A": 3.5, "nearest_vacancy_A": 5.8}], "effective_polar_frequency_per_cm": 289, "ions'_part_of_the_permittivity_33": {"linear": 20.0, "between fields of ±1 MV/cm": 20.0}, "with_the_ions_clamped": {"e33_C_per_m2": 0.5, "C33_GPa": 430}, "ions'_part_of_e33_C_per_m2": {"linear": -1.32, "between strains of ±0.5%": -1.32}}}, "tetragonal (P4₂/nmc)": {"mean_static_permittivity": {"r²SCAN+rVV10": 35.9, "r²SCAN": 30.5, "PBEsol": 40.2, "LDA": 32.7, "HSE06": 29.3}, "static_permittivity's_principal_values": {"r²SCAN+rVV10": [27.8, 30.2, 49.7], "r²SCAN": [27.8, 28.7, 35.0], "PBEsol": [30.0, 32.4, 58.0], "LDA": [29.3, 30.9, 38.0], "HSE06": [26.3, 27.3, 34.2]}, "mean_optical_permittivity": {"r²SCAN+rVV10": 4.66, "r²SCAN": 4.63, "PBEsol": 5.06, "LDA": 5.08, "HSE06": 4.35}, "gap_eV": {"r²SCAN+rVV10": 4.78, "r²SCAN": 4.75, "PBEsol": 4.24, "LDA": 4.27, "HSE06": 5.94}, "lattice_constants_A": {"r²SCAN+rVV10": [5.114, 5.118, 5.137], "r²SCAN": [5.133, 5.134, 5.154], "PBEsol": [5.109, 5.112, 5.131], "LDA": [5.064, 5.065, 5.082], "HSE06": [5.132, 5.133, 5.151]}, "share_of_Hf_and_Zr_with_eight_bonds_of_those_that_vacancies_allow": {"r²SCAN+rVV10": 0.57, "r²SCAN": 0.33, "PBEsol": 0.62, "LDA": 0.67, "HSE06": 0.33}, "no_value": {"r²SCAN+rVV10": "It's unstable against some strain, so nothing that rests on its stiffness is given."}, "what_explains_them_in_r²SCAN+rVV10": {"volume_per_cation_site_A3": 33.62, "density_g_per_cm3": 10.217, "by_element": {"Gd": {"coordination": 7.8, "bond_A": 2.363, "bader_charge_e": 2.22, "mean_born_charge_e": 4.02, "shift_against_O_pm_per_MV_per_cm": 0.93}, "Hf": {"coordination": 6.6, "bond_A": 2.133, "bader_charge_e": 2.73, "mean_born_charge_e": 5.2, "shift_against_O_pm_per_MV_per_cm": 1.11}, "O": {"coordination": 3.4, "bond_A": 2.153, "bader_charge_e": -1.38, "mean_born_charge_e": -2.61}}, "largest_shear_stress_that_the_held_shape_leaves_GPa": 0.5, "anions'_mean_tetragonal_shift_along_a_b_c_A": [0.09, 0.11, 0.16], "vacancies'_and_guest_anions'_sites": [{"what": "anion vacancy", "bonded_sites": ["Hf", "Hf", "Hf", "Hf"], "nearest_dopant_A": 4.2, "nearest_vacancy_A": 6.3}, {"what": "anion vacancy", "bonded_sites": ["Hf", "Hf", "Hf", "Hf"], "nearest_dopant_A": 4.2, "nearest_vacancy_A": 6.3}], "effective_polar_frequency_per_cm": 217, "ions'_part_of_the_permittivity_33": {"linear": 26.8, "between fields of ±1 MV/cm": 27.1}}}, "monoclinic (P2₁/c)": {"mean_static_permittivity": {"r²SCAN+rVV10": 17.3, "r²SCAN": 17.8, "PBEsol": 18.3, "LDA": 17.4, "HSE06": 17.1}, "static_permittivity's_principal_values": {"r²SCAN+rVV10": [14.9, 17.8, 19.2], "r²SCAN": [15.3, 18.2, 19.8], "PBEsol": [15.7, 18.7, 20.4], "LDA": [14.9, 17.8, 19.4], "HSE06": [15.0, 17.4, 18.9]}, "mean_optical_permittivity": {"r²SCAN+rVV10": 4.48, "r²SCAN": 4.45, "PBEsol": 4.84, "LDA": 4.87, "HSE06": 4.18}, "Hill_bulk_and_shear_moduli_GPa": {"r²SCAN+rVV10": [189, 92]}, "gap_eV": {"r²SCAN+rVV10": 4.21, "r²SCAN": 4.26, "PBEsol": 3.72, "LDA": 3.69, "HSE06": 5.34}, "lattice_constants_A": {"r²SCAN+rVV10": [5.302, 5.148, 5.21], "r²SCAN": [5.329, 5.168, 5.215], "PBEsol": [5.308, 5.152, 5.205], "LDA": [5.253, 5.105, 5.166], "HSE06": [5.336, 5.18, 5.21]}, "what_explains_them_in_r²SCAN+rVV10": {"angles_deg": [90.0, 90.0, 98.8], "volume_per_cation_site_A3": 35.13, "density_g_per_cm3": 9.777, "by_element": {"Gd": {"coordination": 6.6, "bond_A": 2.306, "bader_charge_e": 2.2, "mean_born_charge_e": 3.96, "shift_against_O_pm_per_MV_per_cm": 0.53}, "Hf": {"coordination": 6.5, "bond_A": 2.121, "bader_charge_e": 2.71, "mean_born_charge_e": 5.08, "shift_against_O_pm_per_MV_per_cm": 0.52}, "O": {"coordination": 3.3, "bond_A": 2.135, "bader_charge_e": -1.37, "mean_born_charge_e": -2.55}}, "largest_shear_stress_that_the_held_shape_leaves_GPa": 0.5, "vacancies'_and_guest_anions'_sites": [{"what": "anion vacancy", "bonded_sites": ["Gd", "Hf", "Hf"], "nearest_dopant_A": 2.1, "nearest_vacancy_A": 5.5}, {"what": "anion vacancy", "bonded_sites": ["Hf", "Hf", "Hf"], "nearest_dopant_A": 3.6, "nearest_vacancy_A": 5.5}], "effective_polar_frequency_per_cm": 332, "ions'_part_of_the_permittivity_33": {"linear": 13.3, "between fields of ±1 MV/cm": 13.3}}}}, "changes": {"from": "HfO2, stress-free", "the polar phase's mean static permittivity": {"r²SCAN+rVV10": 1.2, "r²SCAN": 0.8, "PBEsol": 1.4, "LDA": 1.6, "HSE06": 1.1, "methods_agree_on_the_sign": "yes"}, "the polar phase's e33, in C/m²": {"r²SCAN+rVV10": 0.58, "r²SCAN": 0.49, "PBEsol": 0.63, "LDA": 0.59, "HSE06": 0.57, "methods_agree_on_the_sign": "yes"}, "the polar phase's d33 with its plane clamped, in pm/V": {"r²SCAN+rVV10": 1.53, "r²SCAN": 1.19, "PBEsol": 1.83, "LDA": 1.55, "HSE06": 1.39, "methods_agree_on_the_sign": "yes"}, "the tetragonal phase's mean static permittivity": {"r²SCAN+rVV10": -43.7, "r²SCAN": -91.6, "PBEsol": -45.2, "LDA": -23.5, "HSE06": -52.0, "methods_agree_on_the_sign": "yes"}, "the monoclinic phase's mean static permittivity": {"r²SCAN+rVV10": 0.0, "r²SCAN": 0.2, "PBEsol": 0.1, "LDA": -0.1, "HSE06": 0.1, "methods_agree_on_the_sign": "too close to tell"}}, "r²SCAN+rVV10_structure_of_the_polar_phase": {"cell_A": [[10.512, 0.0, 0.0], [0.0, 10.13, 0.0], [0.0, 0.0, 10.237]], "fractional_positions": {"Gd": "0.9858 0.9975 0.0005; 0.7619 0.4848 0.7321; 0.4999 0.4898 0.4997; 0.5130 0.2536 0.2479", "Hf": "0.9837 0.9903 0.5061; 0.0158 0.7562 0.7534; 0.0187 0.7575 0.2488; 0.9809 0.4928 0.9978; 0.9917 0.4942 0.4936; 0.0177 0.2588 0.7510; 0.0205 0.2620 0.2512; 0.7647 0.9897 0.7492; 0.7641 0.9920 0.2609; 0.7397 0.7711 0.0186; 0.7358 0.7573 0.5002; 0.7690 0.4912 0.2479; 0.7341 0.2607 0.9988; 0.7602 0.2527 0.4839; 0.4801 0.9923 0.9990; 0.4762 0.9754 0.4838; 0.4967 0.7669 0.7467; 0.5121 0.7529 0.2423; 0.4822 0.4941 0.0065; 0.5087 0.2608 0.7680; 0.2606 0.9954 0.7496; 0.2611 0.9907 0.2487; 0.2320 0.7569 0.9984; 0.2283 0.7548 0.5030; 0.2689 0.4915 0.7507; 0.2662 0.4908 0.2524; 0.2313 0.2656 0.0061; 0.2383 0.2599 0.5038", "O": "0.8555 0.8489 0.8753; 0.8802 0.8485 0.6278; 0.8658 0.8587 0.3816; 0.8747 0.8536 0.1387; 0.9258 0.5960 0.8230; 0.8236 0.5854 0.5416; 0.9370 0.5904 0.3104; 0.8136 0.5943 0.0637; 0.8721 0.3451 0.8751; 0.8967 0.3533 0.6152; 0.8792 0.3595 0.3683; 0.8846 0.3614 0.1236; 0.9285 0.0902 0.8065; 0.8165 0.0852 0.5773; 0.9220 0.1035 0.3387; 0.8080 0.1060 0.0984; 0.6132 0.8637 0.8751; 0.6217 0.9082 0.6211; 0.6112 0.8725 0.3752; 0.6308 0.9044 0.1287; 0.6085 0.6481 0.6313; 0.6780 0.6513 0.3281; 0.5727 0.6628 0.0680; 0.6101 0.3967 0.8741; 0.6321 0.3231 0.6176; 0.6442 0.3851 0.3704; 0.6368 0.4003 0.1172; 0.6773 0.1493 0.8236; 0.6605 0.1234 0.3697; 0.5643 0.1616 0.0497; 0.3585 0.8616 0.8735; 0.3763 0.8569 0.6211; 0.3626 0.8454 0.3760; 0.3839 0.8565 0.1229; 0.4390 0.5976 0.8314; 0.3250 0.6035 0.5857; 0.4324 0.5884 0.3084; 0.3176 0.5965 0.0734; 0.3662 0.3601 0.8800; 0.3837 0.3507 0.6364; 0.3613 0.3573 0.3799; 0.3731 0.3634 0.1224; 0.4320 0.0853 0.8191; 0.3401 0.0988 0.5737; 0.4245 0.0714 0.3207; 0.3180 0.0930 0.0730; 0.1190 0.8881 0.8674; 0.1326 0.8956 0.6227; 0.1122 0.8954 0.3751; 0.1388 0.8852 0.1280; 0.1814 0.6544 0.8228; 0.0673 0.6588 0.5760; 0.1799 0.6559 0.3292; 0.0635 0.6625 0.0682; 0.1173 0.3950 0.8761; 0.1396 0.3963 0.6255; 0.1212 0.3923 0.3756; 0.1303 0.4049 0.1269; 0.1810 0.1578 0.8292; 0.0769 0.1541 0.5767; 0.1814 0.1565 0.3265; 0.0748 0.1713 0.0833"}}, "notes_on_the_results": {"doubts": ["In every method the tetragonal cell has distorted with the cell's own period, and only 33 to 67% of the Hf and Zr that could have eight bonds keep them. That can halve its permittivity.", "In r²SCAN+rVV10 the tetragonal cell would deform if it were wholly free, so its permittivity is only that of a held cell. The other methods weren't tested for that."]}, "run_times": ["one phase's search with PET-MAD, and its r²SCAN+rVV10 relaxations in our DFT code, 3 runs (94 atoms): 1,795 to 2,089 s each on 4 vCPUs (AMD EPYC).", "one phase's search with PET-MAD, and its r²SCAN+rVV10 relaxations in our DFT code, 3 runs (94 atoms): 2,365 to 3,696 s each on 8 vCPUs (AMD EPYC).", "r²SCAN+rVV10 relaxations and responses to fields and strains, for 3 phases, in our DFT code (94 atoms): 2,733 s on 16 vCPUs (AMD EPYC).", "the phases relaxed again in r²SCAN, in our DFT code, with steps from PET-MAD (94 atoms): 265 s on 8 vCPUs (AMD EPYC).", "r²SCAN relaxations and responses to fields and strains, for 3 phases, in our DFT code (94 atoms): 1,445 s on 16 vCPUs (AMD EPYC).", "the phases relaxed again in PBEsol, in our DFT code, with steps from PET-MAD (94 atoms): 142 s on 8 vCPUs (AMD EPYC).", "PBEsol relaxations and responses to fields and strains, for 3 phases, in our DFT code (94 atoms): 1,982 s on 16 vCPUs (Intel Xeon).", "the phases relaxed again in LDA, in our DFT code, with steps from PET-MAD (94 atoms): 164 s on 8 vCPUs (AMD EPYC).", "LDA relaxations and responses to fields and strains, for 3 phases, in our DFT code (94 atoms): 1,007 s on 16 vCPUs (AMD EPYC).", "HSE06 relaxations and responses to fields and strains, for 3 phases, in our DFT code (94 atoms): 520 s on one H200."]}